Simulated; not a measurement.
{"formula": "CdMnS2", "space_group": "P3m1", "property": "band gap", "method": {"name": "HSE06, without phonons or spin–orbit coupling", "program": "dft", "known_error": "In our tests on eight chalcogenides of divalent manganese, HSE06 missed the measured gap by 0.3 eV on average, and was about 1 eV too narrow in the one oxide."}, "notes": ["Whether the gap is direct is judged in the zone of the magnetic cell, which is 4 times as large as the crystal's primitive cell and folds its bands.", "Excitations within a partly filled d shell can absorb light far below this gap.", "The remaining notes are on the crystal's structure and ground state.", "r²SCAN can choose the wrong magnetic order, or give one to a crystal that really has none."], "caution": "The crystal's structure or ground state is in some doubt; see the notes after the results.", "structure": {"cell": {"a": 4.047, "c": 6.617}, "sites": [["Cd", "1a", 0, 0, 0], ["Mn", "1b", "1/3", "2/3", 0.4921], ["S", "1a", 0, 0, 0.3847], ["S", "1b", "1/3", "2/3", 0.857]], "relaxed_in": "r²SCAN", "starting_structure": "a calculated one from the Materials Project"}, "values": {"band_gap_eV": 2.84, "gap_type": "indirect, but nearly direct", "least_direct_gap_eV": 2.85}, "measured": ["Measured on Mn0.5Cd0.5S (alloy): optical gap 2.24 eV (powder, direct-gap plot, (αhν)^2, diffuse reflectance Tauc plot)."], "ground_state": {"method": "r²SCAN", "program": "dft", "energy_above_hull_meV_per_atom": 19, "band_gap_eV": 2.06, "magnetic_order": "antiferromagnetic"}, "notes_on_the_results": {"notes": ["The remaining notes are on the crystal's structure and ground state.", "A non-collinear magnetic order, of which none was calculated, is likely to be lower.", "In its magnetic order, a distortion strains the crystal by up to 0.2% and shifts atoms by up to 0.01 Å, which is averaged out in the structure that is given."]}, "run_times": {"this_property": ["HSE06 single point with band energies (16 atoms, 24 k-points, bands at 2 k-points, spin-polarised): 77 s on 16 vCPUs (Intel Xeon)."]}}